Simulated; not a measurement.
{"material": "amorphous SiO₂/largely crystalline HfO₂ with an oxide layer of 50% Be and 50% Cs", "family": "dipole layers between amorphous silica and largely crystalline hafnia", "design": {"dopant": "Cs", "codopant": "Be", "share": 50}, "added_cations_1e14_per_cm2": {"Be": 3.63, "Cs": 3.63}, "method": "Learned potentials made this structure. NEP89 quenched the two films, and PET-MAD relaxed them, and then, with every mass set to 25 u, melted the middle of the stack at 5000 K, held it at 3200 K for 4.5 ps, cooled it to 1400 K in 9 ps and then to 100 K, and relaxed it. r²SCAN at 500 eV (PAW, Γ point, dipole correction) then relaxed it for up to 12 steps, towards 0.12 eV/Å. Atoms tagged 0 stayed where the potentials put them, and those tagged 2 moved as one body. The undoped stacks' and crystalline oxides' values were calculated beforehand in the DFT code, with the same PAW files. A threshold shift is the vacuum step of a blank, which is the same stack with a layer of HfO₂, less this stack's.", "check_against_measurements": "This method missed its check: for six elements, differences between mean shifts were 0.32 V off, where 0.25 was allowed and predicting no change gives 0.44. That supports a large change's direction, and not its size. The other quantities are unchecked. No measured shift was compared for Be. No measured shift was compared for Cs.", "limits": "There is no silicon channel, gate metal or fixed charge, and the layer was put at the interface by hand. The potentials have no explicit long-range electrostatics. PET-MAD's energies favour large dipoles more than r²SCAN's do, so it probably exaggerates differences between layers. The slab's free faces can set its gap. The melt's height is fixed by an assumed volume for each oxide, which the added thickness mostly repeats.", "note": "This is one small glass. Its step scatters from glass to glass by 0.6 to 1.2 V, depending on the layer, so only the mean of many is a prediction. A state's shares are as the DFT code divides it among the atoms, and another division would give other shares.", "zero_of_the_shifts": "The blank only adds HfO₂ to HfO₂, which should shift nothing, yet its vacuum step lies 0.26 ± 0.05 V from that of the stack with no layer, for an unknown cause. So the zero of these shifts is unsure by about that much, and those from the blank were mostly more negative than the measured ones.", "threshold_shift_of_all_cells_V": {"mean": -1.373, "standard_error": 0.101, "cells": 124, "mean_from_the_stack_with_no_layer": -1.105}, "r2SCAN": {"vacuum_step_hafnia_less_silica_eV": -0.417, "slab_gap_eV": 4.025, "highest_filled_state_shares": {"O": 0.93, "Si": 0.05, "Hf": 0.0, "Be": 0.0, "Cs": 0.02}, "lowest_empty_state_shares": {"O": 0.48, "Si": 0.02, "Hf": 0.29, "Be": 0.01, "Cs": 0.19}, "threshold_shift_V": -1.285, "largest_force_left_eV_per_angstrom": 0.067, "dopants": {"Be": {"effective_coordination_number": 3.35, "oxygen_bond_angstrom": 1.592, "share_of_its_oxygens_on_Si": 0.3, "share_of_its_oxygens_on_Hf": 0.7}, "Cs": {"effective_coordination_number": 6.75, "oxygen_bond_angstrom": 3.145, "share_of_its_oxygens_on_Si": 0.48, "share_of_its_oxygens_on_Hf": 0.52}}, "Si_O_Si_bridges": 46, "oxygens_on_one_Si": 4, "O_O_bonds": 0}, "structure_from_the_learned_potentials": {"cell_angstrom": [10.5, 10.5, 29.0], "elements": "O O O O O Si Si Si Si O Si Si O O O O O O O O Si Si O O Si Si O O O O Si O O Si Si O O Si O O Si Si Si Si O Si O O O O O O Si Si O O O Si O O O O O Si O O O O O Si O O Hf O Hf Hf Hf Hf O O O O O O O O O O O Hf O O O O O O O O O O O O O O Hf Hf Hf O O O O O Hf Hf Hf O O O O O Hf Hf Hf Hf Hf Hf O Hf O Hf Hf O O O O O Hf Hf O O Hf O O O Be O Be O O O Be O Cs Cs Cs Cs Be O", "tags": "01101001111001001110010101100011110000111111101110000111000000000011100122111121112121122122212112121221121221212121121212212222112211112122211211111111111111", "positions_angstrom": [[1.5, 6.109, 8.703], [0.1, 1.687, 11.724], [0.212, 9.71, 11.915], [9.453, 1.032, 5.376], [9.608, 5.716, 9.718], [4.208, 8.184, 6.381], [9.647, 2.476, 6.171], [10.403, 5.705, 13.361], [0.612, 8.193, 11.723], [2.201, 7.894, 12.09], [7.209, 3.753, 9.53], [3.072, 6.487, 8.569], [7.533, 4.379, 8.072], [9.681, 4.774, 12.24], [8.498, 3.562, 5.757], [2.8, 2.696, 7.695], [2.185, 1.574, 9.984], [0.768, 3.783, 10.37], [5.001, 8.203, 11.75], [9.347, 2.106, 7.734], [7.524, 4.675, 6.486], [9.811, 4.424, 10.665], [7.769, 8.031, 7.815], [3.85, 4.908, 12.018], [6.704, 9.218, 7.844], [0.102, 6.78, 9.027], [10.313, 7.247, 12.784], [3.265, 4.152, 5.611], [8.193, 6.123, 6.101], [9.105, 8.671, 5.575], [1.361, 2.442, 11.08], [4.606, 2.64, 10.927], [9.25, 0.416, 9.877], [5.35, 1.529, 10.018], [9.963, 10.041, 5.887], [0.976, 9.902, 5.368], [5.645, 8.907, 6.659], [2.952, 1.328, 8.56], [3.538, 9.317, 10.279], [2.212, 2.907, 12.406], [5.18, 3.977, 11.706], [5.169, 9.382, 10.554], [9.6, 0.392, 11.5], [2.742, 4.309, 13.069], [9.612, 5.534, 14.733], [2.338, 2.895, 6.138], [5.711, 0.314, 11.036], [3.564, 6.67, 10.095], [6.235, 4.577, 10.582], [3.351, 7.867, 7.734], [0.69, 3.065, 6.006], [9.98, 10.101, 7.509], [4.397, 5.188, 6.249], [3.476, 7.907, 11.106], [6.004, 8.922, 9.282], [5.771, 3.665, 13.175], [5.934, 4.643, 6.046], [2.359, 10.478, 5.983], [3.961, 5.355, 7.817], [3.424, 9.337, 5.561], [2.252, 0.192, 7.615], [2.692, 1.472, 5.388], [4.458, 0.77, 8.823], [8.807, 7.499, 6.708], [10.143, 7.243, 7.571], [4.354, 6.725, 5.634], [0.347, 7.906, 10.157], [8.583, 3.456, 10.322], [6.564, 2.285, 9.292], [9.003, 0.622, 8.291], [7.481, 0.161, 7.861], [8.411, 0.324, 12.503], [3.949, 5.023, 23.203], [5.099, 3.272, 23.628], [8.219, 8.543, 19.49], [5.595, 3.208, 18.175], [0.344, 6.985, 18.189], [0.286, 10.316, 18.426], [10.349, 3.281, 23.632], [1.548, 10.292, 20.002], [4.079, 6.898, 19.698], [0.605, 3.733, 16.156], [2.657, 3.279, 23.579], [1.05, 6.236, 16.381], [5.42, 5.023, 21.814], [1.549, 3.191, 19.978], [9.355, 3.325, 19.626], [5.418, 8.525, 21.812], [10.346, 10.28, 23.627], [5.564, 10.342, 18.402], [7.904, 10.279, 23.578], [7.946, 8.528, 21.62], [5.42, 1.526, 21.809], [4.152, 3.217, 19.723], [2.654, 10.276, 23.575], [9.323, 10.298, 19.816], [1.62, 1.438, 17.977], [2.698, 1.531, 21.62], [9.334, 6.809, 19.64], [2.696, 8.53, 21.615], [1.63, 8.701, 17.955], [5.096, 10.275, 23.625], [5.094, 6.773, 23.627], [4.675, 5.086, 18.147], [5.574, 7.0, 18.171], [1.284, 10.281, 22.102], [2.974, 1.564, 19.496], [7.947, 5.027, 21.622], [10.345, 6.778, 23.628], [5.735, 3.721, 15.946], [7.902, 6.782, 23.578], [6.881, 8.715, 17.999], [6.538, 3.275, 22.102], [8.218, 1.577, 19.481], [1.288, 3.282, 22.104], [4.09, 10.309, 19.803], [6.832, 6.754, 19.829], [7.949, 1.531, 21.621], [6.801, 10.319, 20.002], [7.906, 3.279, 23.579], [3.17, 5.024, 19.546], [3.947, 8.524, 23.2], [9.197, 8.528, 23.206], [8.261, 5.042, 19.403], [6.534, 6.775, 22.103], [9.2, 5.028, 23.206], [2.653, 6.78, 23.571], [3.952, 1.525, 23.203], [1.567, 6.748, 19.812], [0.382, 3.188, 18.226], [6.535, 10.276, 22.102], [0.168, 8.53, 21.816], [2.098, 4.522, 17.955], [6.821, 3.276, 19.904], [9.791, 5.13, 17.797], [4.371, 1.489, 17.859], [9.201, 1.53, 23.207], [2.97, 8.576, 19.479], [0.17, 1.534, 21.816], [2.698, 5.025, 21.618], [1.283, 6.779, 22.099], [7.149, 4.733, 17.767], [4.374, 8.668, 17.859], [0.168, 5.029, 21.814], [6.339, 5.073, 16.441], [9.647, 1.482, 17.906], [5.039, 3.805, 14.567], [1.5, 5.318, 13.356], [3.48, 4.057, 14.487], [5.968, 6.532, 16.259], [1.674, 4.818, 16.544], [6.877, 1.465, 17.973], [7.731, 8.424, 14.198], [8.344, 2.568, 14.361], [2.302, 1.426, 15.149], [3.387, 7.418, 15.048], [10.245, 5.146, 16.121], [9.64, 8.633, 17.889]]}, "structure_after_r2SCAN": {"cell_angstrom": [10.5, 10.5, 29.0], "elements": "O O O O O Si Si Si Si O Si Si O O O O O O O O Si Si O O Si Si O O O O Si O O Si Si O O Si O O Si Si Si Si O Si O O O O O O Si Si O O O Si O O O O O Si O O O O O Si O O Hf O Hf Hf Hf Hf O O O O O O O O O O O Hf O O O O O O O O O O O O O O Hf Hf Hf O O O O O Hf Hf Hf O O O O O Hf Hf Hf Hf Hf Hf O Hf O Hf Hf O O O O O Hf Hf O O Hf O O O Be O Be O O O Be O Cs Cs Cs Cs Be O", "tags": "01101001111001001110010101100011110000111111101110000111000000000011100122111121112121122122212112121221121221212121121212212222112211112122211211111111111111", "positions_angstrom": [[1.5, 6.109, 8.703], [0.125, 1.725, 11.708], [0.165, 9.751, 11.906], [9.453, 1.032, 5.376], [9.632, 5.741, 9.718], [4.208, 8.184, 6.381], [9.647, 2.476, 6.171], [10.498, 5.725, 13.197], [0.606, 8.261, 11.642], [2.19, 8.017, 12.042], [7.259, 3.719, 9.504], [3.072, 6.487, 8.569], [7.533, 4.379, 8.072], [9.7, 4.741, 12.184], [8.498, 3.562, 5.757], [2.8, 2.696, 7.695], [2.181, 1.546, 9.977], [0.814, 3.788, 10.316], [4.966, 8.255, 11.73], [9.347, 2.106, 7.734], [7.524, 4.675, 6.486], [9.85, 4.413, 10.614], [7.769, 8.031, 7.815], [3.92, 4.952, 11.899], [6.704, 9.218, 7.844], [0.114, 6.805, 9.022], [10.302, 7.243, 12.607], [3.265, 4.152, 5.611], [8.193, 6.123, 6.101], [9.105, 8.671, 5.575], [1.391, 2.458, 11.058], [4.575, 2.701, 10.764], [9.262, 0.438, 9.865], [5.363, 1.543, 9.975], [9.963, 10.041, 5.887], [0.976, 9.902, 5.368], [5.645, 8.907, 6.659], [2.952, 1.328, 8.56], [3.547, 9.362, 10.213], [2.307, 2.925, 12.348], [5.205, 3.998, 11.554], [5.17, 9.423, 10.543], [9.59, 0.455, 11.486], [2.807, 4.368, 12.938], [9.894, 5.556, 14.644], [2.338, 2.895, 6.138], [5.686, 0.36, 11.042], [3.553, 6.711, 10.085], [6.284, 4.6, 10.48], [3.351, 7.867, 7.734], [0.69, 3.065, 6.006], [9.98, 10.101, 7.509], [4.397, 5.188, 6.249], [3.457, 7.972, 11.059], [6.029, 8.945, 9.294], [5.796, 3.602, 12.98], [5.934, 4.643, 6.046], [2.359, 10.478, 5.983], [3.961, 5.355, 7.817], [3.424, 9.337, 5.561], [2.252, 0.192, 7.615], [2.692, 1.472, 5.388], [4.458, 0.77, 8.823], [8.807, 7.499, 6.708], [10.143, 7.243, 7.571], [4.354, 6.725, 5.634], [0.379, 7.996, 10.068], [8.646, 3.424, 10.256], [6.618, 2.25, 9.278], [9.003, 0.622, 8.291], [7.481, 0.161, 7.861], [8.384, 0.419, 12.463], [4.639, 4.922, 22.574], [5.789, 3.171, 22.999], [8.898, 8.444, 18.87], [6.238, 3.093, 17.644], [1.01, 6.897, 17.569], [0.937, 10.214, 17.793], [11.039, 3.181, 23.003], [2.22, 10.191, 19.364], [4.712, 6.843, 19.088], [1.163, 3.604, 15.552], [3.347, 3.179, 22.95], [1.723, 6.067, 15.836], [6.11, 4.922, 21.185], [2.24, 3.112, 19.342], [10.048, 3.186, 19.018], [6.108, 8.424, 21.182], [11.036, 10.18, 22.998], [6.226, 10.257, 17.828], [8.594, 10.178, 22.948], [8.636, 8.428, 20.991], [6.11, 1.426, 21.18], [4.816, 3.09, 19.153], [3.344, 10.176, 22.945], [10.009, 10.193, 19.198], [2.287, 1.307, 17.338], [3.388, 1.431, 20.99], [10.006, 6.735, 19.023], [3.386, 8.43, 20.986], [2.289, 8.607, 17.309], [5.786, 10.174, 22.995], [5.784, 6.672, 22.997], [5.437, 5.006, 17.718], [6.206, 6.943, 17.637], [1.974, 10.181, 21.472], [3.629, 1.46, 18.88], [8.637, 4.927, 20.993], [11.035, 6.677, 22.999], [6.094, 3.673, 15.561], [8.592, 6.681, 22.948], [7.533, 8.623, 17.389], [7.228, 3.175, 21.473], [8.904, 1.476, 18.86], [1.978, 3.181, 21.474], [4.768, 10.219, 19.222], [7.518, 6.66, 19.216], [8.639, 1.43, 20.992], [7.493, 10.223, 19.381], [8.596, 3.178, 22.95], [3.805, 4.9, 18.901], [4.637, 8.424, 22.571], [9.887, 8.427, 22.576], [8.956, 4.918, 18.795], [7.224, 6.674, 21.474], [9.89, 4.927, 22.577], [3.343, 6.679, 22.941], [4.642, 1.424, 22.574], [2.239, 6.622, 19.156], [1.075, 3.07, 17.583], [7.225, 10.176, 21.473], [0.859, 8.43, 21.186], [2.886, 4.275, 17.234], [7.524, 3.171, 19.304], [10.525, 4.999, 17.332], [5.022, 1.375, 17.26], [9.891, 1.43, 22.577], [3.623, 8.509, 18.854], [0.86, 1.433, 21.186], [3.388, 4.924, 20.988], [1.973, 6.678, 21.47], [7.861, 4.579, 17.13], [5.019, 8.625, 17.243], [0.858, 4.928, 21.184], [6.878, 4.985, 15.966], [10.301, 1.368, 17.266], [5.202, 3.886, 14.363], [1.591, 5.401, 13.029], [3.576, 4.249, 14.402], [6.49, 6.428, 15.718], [2.464, 4.583, 15.759], [7.539, 1.368, 17.354], [8.303, 8.542, 14.454], [8.752, 2.515, 14.397], [3.282, 1.12, 14.674], [3.91, 7.55, 14.68], [10.899, 5.026, 15.724], [10.279, 8.546, 17.232]]}, "run_times": ["melt and quench of 2 cells with the learned potential PET-MAD, 64 runs (158 atoms): 2,095 to 4,221 s each on 4 vCPUs (AMD EPYC, Intel Xeon).", "r²SCAN relaxation, 125 runs (158 atoms): 93 to 1,151 s each on 16 vCPUs (AMD EPYC, Intel Xeon).", "HSE06 single point, 4 runs (158 atoms): 336 to 896 s each on 16 vCPUs (AMD EPYC, Intel Xeon)."]}